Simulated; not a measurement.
{"what": "The passage of one Cu atom through monolayer 1H-MoSe₂ with a vacancy of one Mo and three of its Se neighbours (cut from the upper face).", "series": ["Metals through monolayer 1H-MoSe₂ with a vacancy of one Mo and three of its Se neighbours (cut from the upper face) (the metal changes)", "Cu through openings in monolayer 1H-MoSe₂ (the opening changes)"], "method": "Plane-wave PAW DFT in our DFT code, with a smooth cutoff about 450 eV, Gaussian smearing of 0.01 eV, a dipole correction and a search for lower electronic states at each minimum and top. Structures, and every value that names no other method, are from r²SCAN+rVV10 on Γ alone, at its own lattice constant. The values of HSE06+rVV10, rev-vdW-DF2, RPBE are single points at those structures, and not their own minima or saddles. HSE06's rVV10 has our DFT code's own fitted damping. RPBE has no dispersion. Each value under energies includes the change that r²SCAN+rVV10 gave on a Γ-centred 3×3 k-mesh. The periodic cell is neutral, with one guest, and the sheet free-standing, with no substrate, metal film or field. Energies are static, with no zero-point or thermal terms, and with collinear spin and no spin–orbit coupling.", "search": "The learned potential PET-MAD-S 1.6 proposed the structures: it dropped the atom on up to ten spots of each face (or of one, where they're alike) and put it at 16 random places in the sheet, all within 2.5 Å of the defect's middle. The minima and tops given here were then relaxed in r²SCAN+rVV10, with every atom free and the cell fixed, the tops by a climbing elastic band. The atom was also dropped into the widest channel in r²SCAN+rVV10 itself. The path is the lowest over all those hops, which may be joined through copies by symmetry. Hops that looked far lower than the highest weren't climbed. No path was tried on which the atom stays behind in place of one of the sheet's, so a lower route may exist.", "lab_check": "The barriers are unchecked, as we found no measured one for a metal's passage through a known opening. Against related measurements, mostly on supported sheets or bulk crystals, r²SCAN+rVV10 missed two of our marks. Taking a top under the free atom's energy plus 0.3 eV as passable, it gave 4 of 5 reported outcomes (3 of them inferred with DFT's help), but not the only one that was blocked, Au at bilayer silica. For K on graphene it gave a binding 46% (0.46 eV) stronger, and a height just over 7% lower, than those on graphite, against marks of 25% and 7%. It met our marks on 6 bond lengths in graphene's holes (1.2% off on average; 4 are EXAFS fits of N-doped carbon powders) and on adatoms' sites and magnetism (5 of 6 right, but not Co's site).", "known_errors": "The search can miss a lower path or minimum. A second one, with other random starts and twice the effort, moved 5 of 58 random cases' barriers by over 0.1 eV: one down by 0.4 eV (53%), and four up by 8 to 14%. Another learned potential led DFT to a barrier over 0.1 eV lower in 2 of 27 (by 4 to 5%), and to such a deeper minimum in 1 of 28 (by 7% of its binding). Cells about twice as large moved 10 barriers by 0.05 eV on average (1.5% of their mean, but 45% of the smallest), and their binding energies by up to 7%, though the cases that depend most on the k-mesh weren't among them. In 4 cases VASP, on the same structures, differed by up to 0.02 eV in the barrier (at most 8%) and up to 0.13 eV in the binding energy (29% of that one).", "definitions": "A minimum counts if the guest has pulled none of the sheet's atoms from its place and lies within 3.3 Å of the defect's axis, or else only where no other was found. A landing is the lowest such one that an atom dropped from that side relaxed into, which can lie within the sheet, or at which the proposed paths stopped at over 2.2 Å from the middle on that side, if the way from there has the same top. A barrier is the path's top over that landing, so it leaves out the energy to get away again afterwards. The binding energy is the free atom's and the empty sheet's, less that of the deepest minimum that counts, which needn't lie on the path. A height is over the sheet's middle plane, as that lies about the atom. The solid metal is fcc Cu.", "empty_sheet": {"cell": "Mo26Se51", "unstrained_lattice_constant_A": 3.304, "faces_are_alike": false, "widest_straight_channel_radius_to_the_nuclei_A": 1.8, "cell_moment_muB": {"r²SCAN+rVV10": 0.0, "HSE06+rVV10": 0.0, "rev-vdW-DF2": 0.0, "RPBE": 0.0}, "highest_filled_and_lowest_empty_level_from_the_upper_vacuum_eV": {"r²SCAN+rVV10": [-5.38, -4.5], "HSE06+rVV10": [-5.7, -4.41]}, "about": "This is the lowest form that was found from starts near the plain cut. One whose atoms have hopped to other sites could be lower.", "largest_move_as_the_opening_relaxed_A": 2.61, "rebuilt": "Its lowest form that was found, which is used here, has moved one Se from a height of -1.7 to 0.9 Å."}, "free_atom_moment_muB": {"r²SCAN+rVV10": 1.0, "HSE06+rVV10": 1.0, "rev-vdW-DF2": 1.0, "RPBE": 1.0}, "outcome": "In r²SCAN+rVV10 the opening holds the atom 2.5 eV more tightly than the perfect sheet does, so getting away costs more than passing.", "energies": {"barrier_from_above_eV": {"r²SCAN+rVV10": 0.09, "HSE06+rVV10": 0.01, "rev-vdW-DF2": 0.07, "RPBE": 0.05}, "barrier_from_below_eV": {"r²SCAN+rVV10": 0.0, "HSE06+rVV10": 0.0, "rev-vdW-DF2": 0.0, "RPBE": 0.0}, "binding_energy_eV": {"r²SCAN+rVV10": 4.09, "HSE06+rVV10": 3.61, "rev-vdW-DF2": 3.53, "RPBE": 3.01}, "top_over_the_free_atom_eV": {"r²SCAN+rVV10": -4.0, "HSE06+rVV10": -3.6, "rev-vdW-DF2": -3.46, "RPBE": -2.96}, "deepest_minimum_over_the_solid_metal_eV": {"r²SCAN+rVV10": 0.05}, "top_over_the_solid_metal_eV": {"r²SCAN+rVV10": 0.13}, "deepest_minimum_over_an_adatom_on_the_perfect_sheet_eV": {"r²SCAN+rVV10": -2.47, "HSE06+rVV10": -2.35, "rev-vdW-DF2": -2.3, "RPBE": -2.34}, "top_over_an_adatom_on_the_perfect_sheet_eV": {"r²SCAN+rVV10": -2.38, "HSE06+rVV10": -2.34, "rev-vdW-DF2": -2.24, "RPBE": -2.29}}, "agreement": {"barrier_from_above": "The 4 functionals span 0.08 eV, and agree on the sign.", "binding_energy": "The 4 functionals span 1.08 eV (26% of r²SCAN+rVV10's value), and agree on the sign.", "top_over_the_free_atom": "The 4 functionals span 1.04 eV (26% of r²SCAN+rVV10's value), and agree on the sign."}, "landing_from_above": {"height_A": -0.2, "nearest_neighbours_A": {"Se": [2.28, 2.29, 2.41], "Mo": [2.77, 3.02]}, "guest_hirshfeld_moment_muB": 0.04, "guest_bader_charge_e": 0.25, "largest_move_of_a_sheet_atom_A": 0.61, "cell_moment_muB": {"r²SCAN+rVV10": 1.0, "HSE06+rVV10": 1.0, "rev-vdW-DF2": 1.0, "RPBE": 1.0}, "highest_filled_and_lowest_empty_level_from_the_upper_vacuum_eV": {"r²SCAN+rVV10": [-5.34, -4.98], "HSE06+rVV10": [-5.57, -4.86]}}, "landing_from_below": {"height_A": -0.37, "nearest_neighbours_A": {"Se": [2.29, 2.29, 2.4], "Mo": [2.96, 2.98]}, "guest_hirshfeld_moment_muB": 0.03, "guest_bader_charge_e": 0.29, "largest_move_of_a_sheet_atom_A": 0.6, "cell_moment_muB": {"r²SCAN+rVV10": 1.0, "HSE06+rVV10": 1.0, "rev-vdW-DF2": 1.0, "RPBE": 1.0}, "highest_filled_and_lowest_empty_level_from_the_upper_vacuum_eV": {"r²SCAN+rVV10": [-5.28, -5.05], "HSE06+rVV10": [-5.52, -4.92]}}, "top_of_the_path": {"height_A": -0.37, "nearest_neighbours_A": {"Se": [2.29, 2.29, 2.4], "Mo": [2.96, 2.98]}, "guest_hirshfeld_moment_muB": 0.03, "guest_bader_charge_e": 0.29, "largest_move_of_a_sheet_atom_A": 0.6, "cell_moment_muB": {"r²SCAN+rVV10": 1.0, "HSE06+rVV10": 1.0, "rev-vdW-DF2": 1.0, "RPBE": 1.0}, "highest_filled_and_lowest_empty_level_from_the_upper_vacuum_eV": {"r²SCAN+rVV10": [-5.28, -5.05], "HSE06+rVV10": [-5.52, -4.92]}, "energy_of_bending_the_sheet_alone_eV": 0.72}, "path": {"about": "From above to below, in r²SCAN+rVV10, without the finer mesh. Energies count from the landing from above, and the images' include the smearing's entropy.", "steps": [{"minimum_eV": 0.0, "height_A": -0.2, "nearest_neighbours_A": {"Se": [2.28, 2.29, 2.41], "Mo": [2.77, 3.02]}}, {"hop": "climbed", "top_eV": "at one of its ends", "images_height_A": [-0.2, -0.24, -0.31, -0.34, -0.37], "images_eV": [0.0, 0.0, 0.02, 0.04, 0.07], "images_cell_moment_muB": [1.0, 1.0, 1.0, 1.0, 1.0]}, {"minimum_eV": 0.07, "height_A": -0.37, "nearest_neighbours_A": {"Se": [2.29, 2.29, 2.4], "Mo": [2.96, 2.98]}}], "crosses_this_far_from_the_axis_A": 0.6}, "structures": {"about": "Cartesian positions in Å, from r²SCAN+rVV10, of the guest and of 24 of the sheet's atoms about its way.", "cell": [[14.866, 8.583, 0.0], [-14.866, 8.583, 0.0], [0.0, 0.0, 17.0]], "empty": ["Mo 3.38 0.04 -0.09", "Se -3.30 1.85 1.64", "Se -3.29 1.95 -1.73", "Se 1.49 -0.78 -1.33", "Mo -1.69 2.83 -0.02", "Se 0.00 1.38 0.90", "Se -1.67 4.69 1.64", "Se -1.63 4.73 -1.67", "Mo 1.69 2.83 -0.02", "Se 3.30 1.85 1.64", "Se 3.29 1.95 -1.73", "Se 1.67 4.68 1.64", "Se 1.63 4.73 -1.67", "Mo -1.67 -2.89 -0.21", "Se 0.00 -3.60 1.54", "Se 0.00 -3.84 -1.81", "Mo 1.67 -2.88 -0.21", "Se 3.24 -3.75 1.56", "Se -3.24 -3.75 1.56", "Se -3.32 -3.85 -1.78", "Se -4.93 -0.96 1.61", "Se -4.98 -0.91 -1.74", "Mo -3.38 0.04 -0.09", "Se -1.49 -0.77 -1.32"], "landing_from_above": ["Cu -0.55 0.02 -0.15", "Mo 3.37 0.06 -0.07", "Se -3.28 1.77 1.58", "Se -3.25 1.96 -1.72", "Se 1.43 -0.69 -1.33", "Mo -1.63 2.83 0.01", "Se -0.01 1.56 1.44", "Se -1.66 4.69 1.67", "Se -1.60 4.71 -1.66", "Mo 1.68 2.79 0.02", "Se 3.32 1.85 1.66", "Se 3.28 1.96 -1.70", "Se 1.67 4.68 1.66", "Se 1.63 4.69 -1.64", "Mo -1.68 -2.83 -0.24", "Se -0.03 -3.59 1.52", "Se -0.01 -3.83 -1.80", "Mo 1.63 -2.83 -0.18", "Se 3.22 -3.72 1.57", "Se -3.24 -3.71 1.53", "Se -3.32 -3.86 -1.80", "Se -4.87 -0.96 1.55", "Se -5.02 -0.94 -1.79", "Mo -3.32 -0.05 -0.21", "Se -1.72 -0.93 -1.87"], "landing_from_below": ["Cu -0.37 0.18 -0.30", "Mo 3.34 0.01 -0.09", "Se -3.28 1.77 1.60", "Se -3.22 1.96 -1.69", "Se 1.50 -0.77 -1.49", "Mo -1.61 2.84 0.06", "Se 0.01 1.59 1.46", "Se -1.66 4.71 1.69", "Se -1.59 4.71 -1.64", "Mo 1.65 2.84 0.04", "Se 3.31 1.82 1.65", "Se 3.24 1.95 -1.68", "Se 1.67 4.71 1.68", "Se 1.60 4.71 -1.65", "Mo -1.71 -2.85 -0.24", "Se -0.03 -3.57 1.50", "Se 0.01 -3.82 -1.81", "Mo 1.69 -2.86 -0.20", "Se 3.24 -3.73 1.57", "Se -3.26 -3.72 1.54", "Se -3.34 -3.85 -1.81", "Se -4.89 -0.98 1.58", "Se -5.01 -0.93 -1.78", "Mo -3.34 -0.06 -0.17", "Se -1.70 -0.90 -1.82"], "top_of_the_path": ["Cu -0.37 0.18 -0.30", "Mo 3.34 0.01 -0.09", "Se -3.28 1.77 1.60", "Se -3.22 1.96 -1.69", "Se 1.50 -0.77 -1.49", "Mo -1.61 2.84 0.06", "Se 0.01 1.59 1.46", "Se -1.66 4.71 1.69", "Se -1.59 4.71 -1.64", "Mo 1.65 2.84 0.04", "Se 3.31 1.82 1.65", "Se 3.24 1.95 -1.68", "Se 1.67 4.71 1.68", "Se 1.60 4.71 -1.65", "Mo -1.71 -2.85 -0.24", "Se -0.03 -3.57 1.50", "Se 0.01 -3.82 -1.81", "Mo 1.69 -2.86 -0.20", "Se 3.24 -3.73 1.57", "Se -3.26 -3.72 1.54", "Se -3.34 -3.85 -1.81", "Se -4.89 -0.98 1.58", "Se -5.01 -0.93 -1.78", "Mo -3.34 -0.06 -0.17", "Se -1.70 -0.90 -1.82"]}, "run_times": ["relaxation with r²SCAN+rVV10 in our DFT code (3 atoms): 7 s on 8 vCPUs (AMD EPYC).", "starting structures, relaxed by the learned potential PET-MAD-S 1.6 (77 atoms): 65 s on 4 vCPUs (AMD EPYC).", "r²SCAN+rVV10 relaxations in our DFT code, with searches for lower electronic states, 30 runs (77 to 78 atoms): 201 to 1,314 s each on 16 vCPUs (AMD EPYC).", "a search for resting places and paths, by the learned potential PET-MAD-S 1.6 (78 atoms): 309 s on 8 vCPUs (AMD EPYC).", "r²SCAN+rVV10 climbing elastic band in our DFT code, with a search for lower electronic states at its top (78 atoms): 844 s on 16 vCPUs (AMD EPYC).", "single points in our DFT code, with searches for lower electronic states, by r²SCAN+rVV10, rev-vdW-DF2, RPBE, 4 runs (1 to 78 atoms): 31 to 1,542 s each on 16 vCPUs (AMD EPYC).", "HSE06+rVV10 single point in our DFT code, started from r²SCAN+rVV10's, with searches for lower electronic states, 4 runs (1 to 78 atoms): 22 to 182 s each on one H200.", "single points in our DFT code, with searches for lower electronic states, by r²SCAN+rVV10 (77 atoms): 420 s on 16 vCPUs (AMD EPYC).", "r²SCAN+rVV10 relaxation of the solid metal in our DFT code (1 atoms): 8 s on 8 vCPUs (AMD EPYC)."]}